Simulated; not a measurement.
{"formula": "Mg6Pd2Au", "space_group": "P-3m1", "property": "orbital make-up of the electronic states", "method": {"name": "r²SCAN, with Löwdin's projections of the states", "program": "our DFT code", "known_error": "In our tests on 61 crystals, our DFT code and VASP agreed within 0.05 eV on a centre and 1 point on a share nine times in ten, but another choice of orbitals often changes a share by 10 to 60% of itself, and typically moves a centre by 0.1 eV, or by 0.3 for an early metal's d and 0.7 for a metal's p."}, "notes": ["Our DFT code projects the states on free atoms' orbitals, made orthogonal by Löwdin's method, and our own script averages over energy, so counts and shares are approximate.", "A shell's centre is the mean energy of the middle 80% of its filled states, over all its element's atoms, and its marks are the means around their 10% and 90% points. Its count includes its share of the bonds, so a formally empty shell has one too.", "Energies are from the Fermi level, and states are counted down to −12 eV. A shell may have gaps between its marks, so its centre is a mean and needn't be a level. Weight in a distant band can pull a mark far out, and the centre too.", "Densities of states are of both spins, and are converged to about 5%, except beside narrow peaks and in dips. Those at the Fermi level are averaged over about 0.1 eV, so beside a steep edge they take in its tail.", "These states are calculated without spin–orbit coupling, which would split Au 5d."], "caution": "Some of these results are doubtful; see the notes after them.", "structure": {"cell": {"a": 4.625, "c": 8.754}, "sites": [["Mg", "2c", 0, 0, 0.3024], ["Mg", "2d", "1/3", "2/3", 0.0926], ["Mg", "2d", "1/3", "2/3", 0.4364], ["Pd", "2d", "1/3", "2/3", 0.7462], ["Au", "1a", 0, 0, 0]], "relaxed_in": "r²SCAN", "starting_structure": "a calculated one from the Alexandria database"}, "values": {"filled_shells": {"Pd 4d": {"electrons_per_atom": 9.7, "centre_eV": -3.07, "lower_mark_eV": -3.9, "upper_mark_eV": -2.3}, "Au 5d": {"electrons_per_atom": 9.8, "centre_eV": -5.22, "lower_mark_eV": -5.6, "upper_mark_eV": -4.2}}, "states_at_the_fermi_level_per_eV_per_atom": 0.33, "mean_states_per_eV_per_atom_in_ranges_from_the_fermi_level": {"−1.5 to 0 eV": 0.35, "−0.3 to 0 eV": 0.35, "0 to 0.3 eV": 0.31, "0 to 1.5 eV": 0.27}, "shares_at_the_fermi_level_percent": {"Pd 4d": 9, "Au 5d": 2, "the rest": 90}, "states_at_the_fermi_level_per_eV_per_atom_of_its_element": {"Pd 4d": 0.13, "Au 5d": 0.049}}, "ground_state": {"method": "r²SCAN", "program": "our DFT code", "energy_above_hull_meV_per_atom": 57, "magnetic_order": "none"}, "notes_on_the_results": {"notes": ["Within 1.5 eV of the Fermi level the density of states, per eV and atom and averaged over about 0.1 eV, is highest (0.39) at −1.20 eV. Within 1.5 eV of the Fermi level it is lowest (0.24) at +0.60 eV.", "The rest of the states lies in shells that aren't named, such as most elements' outer s, or in no orbital, as between the atoms. At the Fermi level it is so large that the named shells are a poor description. Most metals' empty p shells aren't projected on, so their neighbours' counts and shares take in part of that weight."]}, "run_times": {"this_property": ["Our DFT code, r²SCAN single point with density of states (9 atoms, 324 k-points, 2,048-point k-mesh for the density of states): 22 s on 16 vCPUs (Intel Xeon)."]}}